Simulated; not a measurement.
{"formula": "Cs2AcPuO6", "space_group": "Fm-3m", "property": "vacancy", "of": {"defect": "Cs vacancy", "charge": 0}, "method": {"name": "r²SCAN supercell, relaxed in a fixed cell", "program": "dft", "known_error": "In 25 pure metals the vacancy's energy was 0.3 eV from the measured one on average and up to 1.1 eV off, and five vacancies other than O's in compounds with a gap were 0.2 to 1.1 eV too low; no alloy or metallic compound was checked, and of magnetic compounds only two oxides, whose O vacancies were 0.3 and 0.9 eV too high."}, "notes": ["It is in an antiferromagnetic supercell of 60 atoms that repeats every 11.1 Å.", "In the compound the chemical potential of Cs is at most its element's, and wherever it is lower, the vacancy costs less by as much.", "Only the neutral defect was calculated, though in a crystal with a gap a charged one may cost less.", "The values leave out spin–orbit coupling.", "The remaining notes are on the crystal's structure and ground state.", "A partly filled 5f shell has several states in r²SCAN, and a calculation can end in one that is up to 0.1 eV per atom above the lowest, with another gap and another ranking of the magnetic orders.", "r²SCAN puts the filled 5f levels of plutonium too high and the empty ones too low, so the real gap may be much wider than r²SCAN's, as it was by 1.5 to 2 eV in our tests of three dioxides.", "With spin–orbit coupling a gap in r²SCAN is usually too narrow, so it needn't be nearer the real one than the gap without.", "r²SCAN can choose the wrong magnetic order, or give one to a crystal that really has none."], "caution": "Some of these results are doubtful; see the notes after them.", "structure": {"cell": {"a": 9.061}, "sites": [["Cs", "8c", 0.25, 0.25, 0.25], ["Ac", "4a", 0, 0, 0], ["Pu", "4b", 0.5, 0.5, 0.5], ["O", "24e", 0.2773, 0, 0]], "relaxed_in": "r²SCAN", "starting_structure": "a calculated one from the Alexandria database"}, "values": {"formation_energy_with_its_atom_put_in_its_element_eV": 4.64, "the_same_with_no_atom_moved_eV": 4.93, "element_as": "bcc Cs (space group Im-3m)", "change_of_net_moment_muB": null}, "ground_state": {"method": "r²SCAN", "program": "dft", "energy_above_hull_meV_per_atom": 0, "magnetic_order": "antiferromagnetic"}, "notes_on_the_results": {"notes": ["Relaxing moves the nearest atoms: 12 O by 0.06 Å outwards on average.", "It has a net moment of 0.08 μB. This cell's electrons don't divide between the spins in whole numbers, as a lone defect's would, so its moment is unsure. The crystal's gap in r²SCAN is 1.95 eV, and the vacancy leaves 1.0 holes in the valence band or near it. Electrons or holes crowd the band of so small a cell, and an estimate of that, 0.07 eV, has been taken off the energy.", "Many real oxides, nitrides and halides trap a hole on one or two anions beside a cation's vacancy, and a functional without exact exchange tends to spread it. So such a vacancy's empty levels may lie much deeper in the gap, and nothing here shows that it is a shallow acceptor.", "A learned potential (PET-OMat) gave DFT its first guess, and found no other low minimum by pushing the atoms around this vacancy.", "The supercell may have ended in another state of the 5f electrons than the perfect crystal, which would shift this energy.", "The remaining notes are on the crystal's structure and ground state.", "The ground state's moments on plutonium are the spins alone, without the orbital moments that spin–orbit coupling brings. The real moments on plutonium, and their order, may be quite different, or they may vanish."]}, "run_times": {"this_property": ["The learned potential PET-OMat, relaxations of a supercell with a vacancy (59 atoms, 1 defect position): 43 s on 16 vCPUs (AMD EPYC).", "r²SCAN relaxation in a fixed cell, 2 runs (5 k-points, spin-polarised): 7.4 min (60 atoms, 5 steps) and 7.8 min (59 atoms, 3 steps) on 16 vCPUs (Intel Xeon).", "r²SCAN single point, 3 runs (59 atoms, spin-polarised): from 3.5 min (5 k-points) to 5.9 min (20 k-points) on 16 vCPUs (Intel Xeon), summing to 14 min.", "r²SCAN single point, 2 runs (20 atoms, spin-polarised): 39 s (15 k-points) and 81 s (60 k-points) on 4 vCPUs (Intel Xeon).", "Together these used 8.0 vCPU-hours.", "Its runs, timed or not, include those on the perfect crystal, but not any shared ones behind its element's energy."]}}